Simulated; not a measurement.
{"material": "amorphous BeSiO₃ on GaN", "family": "amorphous insulators on GaN and silicon carbide", "design": {"channel": "GaN", "host": "Si", "guest": "Be", "share": 0.5, "nitrogen": 0}, "what": "one periodic stack of amorphous BeSiO₃ and GaN(0001), with two interfaces", "formula": "Be27Ga120H18N120O90Si27", "method": "Quenched from the melt with the learned potential PET-MAD, and partly relaxed in r²SCAN with the channel's inner planes held. The barriers use this stack's line-up, HSE06 edges for the channel, and dielectric-dependent PBE0 edges for the vibrating glass. The channel is two mirrored halves, whose backs are capped with hydrogen and face each other across a gap.", "check_against_measurements": {"summary": "Barriers for holes were compared with 18 photoemission values from three groups, mostly of simple oxides on GaN. A change of insulator within one group's values was 0.63 eV off, against 1.03 eV for predicting no change, but among the metal oxides alone it was hardly better than predicting no change. Barriers for electrons failed the same check (1.6 eV off, no better than no change), and oxynitrides, the interface's own dipole and the other properties are unchecked.", "properties": {"barrier for holes": {"bar": "missed, with an error in a change of 0.63 eV, where 0.5 was allowed and predicting no change gives 1.03", "least_change_taken_as_resolved": "0.65 eV"}}, "failed": {"barrier for electrons": "an error in a change of 1.63 eV, against a bar of 0.50 and 1.60 for predicting no change"}}, "known_limit": "Against 12 measured cases on GaN and SiC, ten of this method's conduction edges were within about 0.8 eV, as often high as low. MgO's was about 3 eV too low, and that of an oxide of Al and Ti 1.5 eV too high. So a change in the barrier for electrons between insulators was no better than predicting none.", "caveats": ["By our own rule, a cell is partly crystallised if its cations' strongest Bragg peak is over half a perfect crystal's. Glassy ones have 0.15 to 0.4 of it, and some lie between.", "The hybrid's gaps of these glasses can miss those of real films by about 2 eV either way. Silica's is 9.9 eV against a measured 8.9 (Afanas'ev and Stesmans, 2000), and MgO's barriers on GaN are 2.3 eV for holes and 0.1 for electrons, against a measured 1.2 and 2.8 (Supardan and colleagues, 2019)."], "against_photoemission": "This very pair wasn't compared. In the check's SiO₂ on GaN, the barrier for holes is within 0.1 eV of the median of 2 series of measurements (whose values span 1.2 eV). This design may miss by another amount.", "quench_ps": 13.8, "partly_crystallised": false, "strongest_bragg_peak_of_the_cations": 0.186, "barriers_ev": {"electrons": 4.605, "holes": 1.225}, "r2scan_gap_at_one_k_point_ev": 1.258, "largest_force_left_ev_angstrom": 0.072, "structure_from_learned_potential": {"lattice_angstrom": [[9.567, 5.524, 0.0], [-9.567, 5.524, 0.0], [0.0, 0.0, 46.877]], "sites_fractional": [["Ga", 0.9956, 0.5012, 0.5981], ["Ga", 0.1728, 0.8321, 0.5984], ["Ga", 0.0022, 0.0015, 0.5974], ["Ga", 0.1621, 0.3283, 0.5941], ["Ga", 0.3278, 0.6598, 0.5941], ["Ga", 0.3308, 0.1661, 0.5985], ["Ga", 0.4931, 0.4959, 0.595], ["Ga", 0.6692, 0.8299, 0.5985], ["Ga", 0.5002, 0.9915, 0.6024], ["Ga", 0.6557, 0.3253, 0.6008], ["Ga", 0.8286, 0.6633, 0.5998], ["Ga", 0.8331, 0.1619, 0.5987], ["N", 0.1619, 0.6629, 0.5829], ["N", 0.3392, 0.0002, 0.586], ["N", 0.1676, 0.1647, 0.5825], ["N", 0.3273, 0.4957, 0.5812], ["N", 0.4998, 0.8284, 0.5859], ["N", 0.4966, 0.3302, 0.5842], ["N", 0.6658, 0.6638, 0.5848], ["N", 0.8325, 0.9953, 0.5838], ["N", 0.6634, 0.1613, 0.587], ["N", 0.8243, 0.4942, 0.5867], ["N", 0.0004, 0.829, 0.5869], ["N", 0.9939, 0.3332, 0.5849], ["Ga", 0.1654, 0.6661, 0.5421], ["Ga", 0.3351, 0.0003, 0.5439], ["Ga", 0.1674, 0.1662, 0.542], ["Ga", 0.3327, 0.4994, 0.541], ["Ga", 0.5009, 0.8341, 0.5434], ["Ga", 0.4996, 0.3322, 0.5429], ["Ga", 0.6673, 0.6671, 0.5429], ["Ga", 0.8335, 0.9996, 0.5428], ["Ga", 0.6658, 0.1658, 0.5444], ["Ga", 0.8314, 0.4988, 0.5439], ["Ga", 0.0002, 0.8326, 0.5438], ["Ga", 0.9985, 0.3334, 0.5429], ["N", 0.0, 0.5, 0.5295], ["N", 0.1667, 0.8333, 0.5295], ["N", 0.0, 0.0, 0.5295], ["N", 0.1667, 0.3333, 0.5295], ["N", 0.3333, 0.6667, 0.5295], ["N", 0.3333, 0.1667, 0.5295], ["N", 0.5, 0.5, 0.5295], ["N", 0.6667, 0.8333, 0.5295], ["N", 0.5, 0.0, 0.5295], ["N", 0.6667, 0.3333, 0.5295], ["N", 0.8333, 0.6667, 0.5295], ["N", 0.8333, 0.1667, 0.5295], ["Ga", 0.0, 0.5, 0.4877], ["Ga", 0.1667, 0.8333, 0.4877], ["Ga", 0.0, 0.0, 0.4877], ["Ga", 0.1667, 0.3333, 0.4877], ["Ga", 0.3333, 0.6667, 0.4877], ["Ga", 0.3333, 0.1667, 0.4877], ["Ga", 0.5, 0.5, 0.4877], ["Ga", 0.6667, 0.8333, 0.4877], ["Ga", 0.5, 0.0, 0.4877], ["Ga", 0.6667, 0.3333, 0.4877], ["Ga", 0.8333, 0.6667, 0.4877], ["Ga", 0.8333, 0.1667, 0.4877], ["N", 0.1667, 0.6667, 0.4741], ["N", 0.3333, 1.0, 0.4741], ["N", 0.1667, 0.1667, 0.4741], ["N", 0.3333, 0.5, 0.4741], ["N", 0.5, 0.8333, 0.4741], ["N", 0.5, 0.3333, 0.4741], ["N", 0.6667, 0.6667, 0.4741], ["N", 0.8333, 1.0, 0.4741], ["N", 0.6667, 0.1667, 0.4741], ["N", 0.8333, 0.5, 0.4741], ["N", 0.0, 0.8333, 0.4741], ["N", 1.0, 0.3333, 0.4741], ["Ga", 0.1667, 0.6667, 0.4323], ["Ga", 0.3333, 1.0, 0.4323], ["Ga", 0.1667, 0.1667, 0.4323], ["Ga", 0.3333, 0.5, 0.4323], ["Ga", 0.5, 0.8333, 0.4323], ["Ga", 0.5, 0.3333, 0.4323], ["Ga", 0.6667, 0.6667, 0.4323], ["Ga", 0.8333, 1.0, 0.4323], ["Ga", 0.6667, 0.1667, 0.4323], ["Ga", 0.8333, 0.5, 0.4323], ["Ga", 0.0, 0.8333, 0.4323], ["Ga", 1.0, 0.3333, 0.4323], ["N", 0.0, 0.5, 0.4187], ["N", 0.1667, 0.8333, 0.4187], ["N", 0.0, 0.0, 0.4187], ["N", 0.1667, 0.3333, 0.4187], ["N", 0.3333, 0.6667, 0.4187], ["N", 0.3333, 0.1667, 0.4187], ["N", 0.5, 0.5, 0.4187], ["N", 0.6667, 0.8333, 0.4187], ["N", 0.5, 0.0, 0.4187], ["N", 0.6667, 0.3333, 0.4187], ["N", 0.8333, 0.6667, 0.4187], ["N", 0.8333, 0.1667, 0.4187], ["Ga", 0.0, 0.5, 0.3769], ["Ga", 0.1667, 0.8333, 0.3769], ["Ga", 0.0, 0.0, 0.3769], ["Ga", 0.1667, 0.3333, 0.3769], ["Ga", 0.3333, 0.6667, 0.3769], ["Ga", 0.3333, 0.1667, 0.3769], ["Ga", 0.5, 0.5, 0.3769], ["Ga", 0.6667, 0.8333, 0.3769], ["Ga", 0.5, 0.0, 0.3769], ["Ga", 0.6667, 0.3333, 0.3769], ["Ga", 0.8333, 0.6667, 0.3769], ["Ga", 0.8333, 0.1667, 0.3769], ["N", 0.1667, 0.6667, 0.3633], ["N", 0.3333, 1.0, 0.3633], ["N", 0.1667, 0.1667, 0.3633], ["N", 0.3333, 0.5, 0.3633], ["N", 0.5, 0.8333, 0.3633], ["N", 0.5, 0.3333, 0.3633], ["N", 0.6667, 0.6667, 0.3633], ["N", 0.8333, 1.0, 0.3633], ["N", 0.6667, 0.1667, 0.3633], ["N", 0.8333, 0.5, 0.3633], ["N", 0.0, 0.8333, 0.3633], ["N", 1.0, 0.3333, 0.3633], ["H", 0.3333, 1.0, 0.3415], ["H", 0.1667, 0.1667, 0.3415], ["H", 0.3333, 0.5, 0.3415], ["H", 0.5, 0.8333, 0.3415], ["H", 0.6667, 0.6667, 0.3415], ["H", 0.6667, 0.1667, 0.3415], ["H", 0.8333, 0.5, 0.3415], ["H", 0.0, 0.8333, 0.3415], ["H", 1.0, 0.3333, 0.3415], ["Ga", 0.9996, 0.4999, 0.0014], ["Ga", 0.1752, 0.8395, 0.9983], ["Ga", 0.0065, 0.0031, 0.9995], ["Ga", 0.1634, 0.333, 0.9995], ["Ga", 0.3408, 0.6712, 0.9986], ["Ga", 0.3357, 0.1781, 0.0009], ["Ga", 0.5046, 0.5039, 0.0009], ["Ga", 0.6776, 0.8324, 0.9979], ["Ga", 0.5077, 0.004, 0.0028], ["Ga", 0.669, 0.3365, 0.0009], ["Ga", 0.8373, 0.6652, 0.9994], ["Ga", 0.8322, 0.1667, 0.0031], ["N", 0.1698, 0.6684, 0.0119], ["N", 0.3389, 0.0084, 0.0133], ["N", 0.1657, 0.1696, 0.0146], ["N", 0.3328, 0.501, 0.0123], ["N", 0.5097, 0.835, 0.0136], ["N", 0.5039, 0.3373, 0.0144], ["N", 0.6727, 0.6676, 0.0141], ["N", 0.8377, 0.001, 0.0131], ["N", 0.6685, 0.1708, 0.0151], ["N", 0.8362, 0.5005, 0.015], ["N", 0.0057, 0.8345, 0.0122], ["N", 0.9991, 0.3348, 0.015], ["Ga", 0.1674, 0.6673, 0.0548], ["Ga", 0.3335, 0.0012, 0.0553], ["Ga", 0.1661, 0.167, 0.0557], ["Ga", 0.333, 0.5001, 0.0548], ["Ga", 0.5018, 0.8327, 0.0552], ["Ga", 0.5005, 0.3338, 0.0557], ["Ga", 0.6678, 0.6671, 0.0553], ["Ga", 0.8336, 0.999, 0.0552], ["Ga", 0.6668, 0.1677, 0.0564], ["Ga", 0.8336, 0.5002, 0.0559], ["Ga", 0.0008, 0.8332, 0.0546], ["Ga", 0.0004, 0.3339, 0.0561], ["N", 0.0, 0.5, 0.0691], ["N", 0.1667, 0.8333, 0.0691], ["N", 0.0, 0.0, 0.0691], ["N", 0.1667, 0.3333, 0.0691], ["N", 0.3333, 0.6667, 0.0691], ["N", 0.3333, 0.1667, 0.0691], ["N", 0.5, 0.5, 0.0691], ["N", 0.6667, 0.8333, 0.0691], ["N", 0.5, 0.0, 0.0691], ["N", 0.6667, 0.3333, 0.0691], ["N", 0.8333, 0.6667, 0.0691], ["N", 0.8333, 0.1667, 0.0691], ["Ga", 0.0, 0.5, 0.1108], ["Ga", 0.1667, 0.8333, 0.1108], ["Ga", 0.0, 0.0, 0.1108], ["Ga", 0.1667, 0.3333, 0.1108], ["Ga", 0.3333, 0.6667, 0.1108], ["Ga", 0.3333, 0.1667, 0.1108], ["Ga", 0.5, 0.5, 0.1108], ["Ga", 0.6667, 0.8333, 0.1108], ["Ga", 0.5, 0.0, 0.1108], ["Ga", 0.6667, 0.3333, 0.1108], ["Ga", 0.8333, 0.6667, 0.1108], ["Ga", 0.8333, 0.1667, 0.1108], ["N", 0.1667, 0.6667, 0.1245], ["N", 0.3333, 1.0, 0.1245], ["N", 0.1667, 0.1667, 0.1245], ["N", 0.3333, 0.5, 0.1245], ["N", 0.5, 0.8333, 0.1245], ["N", 0.5, 0.3333, 0.1245], ["N", 0.6667, 0.6667, 0.1245], ["N", 0.8333, 1.0, 0.1245], ["N", 0.6667, 0.1667, 0.1245], ["N", 0.8333, 0.5, 0.1245], ["N", 0.0, 0.8333, 0.1245], ["N", 1.0, 0.3333, 0.1245], ["Ga", 0.1667, 0.6667, 0.1662], ["Ga", 0.3333, 1.0, 0.1662], ["Ga", 0.1667, 0.1667, 0.1662], ["Ga", 0.3333, 0.5, 0.1662], ["Ga", 0.5, 0.8333, 0.1662], ["Ga", 0.5, 0.3333, 0.1662], ["Ga", 0.6667, 0.6667, 0.1662], ["Ga", 0.8333, 1.0, 0.1662], ["Ga", 0.6667, 0.1667, 0.1662], ["Ga", 0.8333, 0.5, 0.1662], ["Ga", 0.0, 0.8333, 0.1662], ["Ga", 1.0, 0.3333, 0.1662], ["N", 0.0, 0.5, 0.1799], ["N", 0.1667, 0.8333, 0.1799], ["N", 0.0, 0.0, 0.1799], ["N", 0.1667, 0.3333, 0.1799], ["N", 0.3333, 0.6667, 0.1799], ["N", 0.3333, 0.1667, 0.1799], ["N", 0.5, 0.5, 0.1799], ["N", 0.6667, 0.8333, 0.1799], ["N", 0.5, 0.0, 0.1799], ["N", 0.6667, 0.3333, 0.1799], ["N", 0.8333, 0.6667, 0.1799], ["N", 0.8333, 0.1667, 0.1799], ["Ga", 0.0, 0.5, 0.2216], ["Ga", 0.1667, 0.8333, 0.2216], ["Ga", 0.0, 0.0, 0.2216], ["Ga", 0.1667, 0.3333, 0.2216], ["Ga", 0.3333, 0.6667, 0.2216], ["Ga", 0.3333, 0.1667, 0.2216], ["Ga", 0.5, 0.5, 0.2216], ["Ga", 0.6667, 0.8333, 0.2216], ["Ga", 0.5, 0.0, 0.2216], ["Ga", 0.6667, 0.3333, 0.2216], ["Ga", 0.8333, 0.6667, 0.2216], ["Ga", 0.8333, 0.1667, 0.2216], ["N", 0.1667, 0.6667, 0.2353], ["N", 0.3333, 1.0, 0.2353], ["N", 0.1667, 0.1667, 0.2353], ["N", 0.3333, 0.5, 0.2353], ["N", 0.5, 0.8333, 0.2353], ["N", 0.5, 0.3333, 0.2353], ["N", 0.6667, 0.6667, 0.2353], ["N", 0.8333, 1.0, 0.2353], ["N", 0.6667, 0.1667, 0.2353], ["N", 0.8333, 0.5, 0.2353], ["N", 0.0, 0.8333, 0.2353], ["N", 1.0, 0.3333, 0.2353], ["H", 0.3333, 1.0, 0.257], ["H", 0.1667, 0.1667, 0.257], ["H", 0.3333, 0.5, 0.257], ["H", 0.5, 0.8333, 0.257], ["H", 0.6667, 0.6667, 0.257], ["H", 0.6667, 0.1667, 0.257], ["H", 0.8333, 0.5, 0.257], ["H", 0.0, 0.8333, 0.257], ["H", 1.0, 0.3333, 0.257], ["O", 0.314, 0.2332, 0.964], ["Be", 0.7376, 0.0635, 0.7138], ["Si", 0.3385, 0.8035, 0.8489], ["Si", 0.0149, 0.8652, 0.6905], ["O", 0.3733, 0.9021, 0.917], ["O", 0.5359, 0.4826, 0.7771], ["O", 0.0923, 0.7976, 0.9111], ["Be", 0.4482, 0.8735, 0.7916], ["Be", 0.4573, 0.1941, 0.6549], ["O", 0.9592, 0.5396, 0.7265], ["O", 0.0306, 0.8371, 0.7239], ["O", 0.3639, 0.4422, 0.8216], ["O", 0.4523, 0.5092, 0.6318], ["O", 0.1918, 0.6412, 0.6809], ["Be", 0.6249, 0.6602, 0.9452], ["Si", 0.382, 0.8631, 0.9493], ["Be", 0.9978, 0.1533, 0.6482], ["O", 0.1065, 0.3297, 0.9621], ["O", 0.9447, 0.2826, 0.9157], ["Be", 0.8737, 0.9368, 0.9439], ["Si", 0.8175, 0.482, 0.9476], ["O", 0.4675, 0.9208, 0.8654], ["Si", 0.7444, 0.7481, 0.6603], ["O", 0.0679, 0.7874, 0.8125], ["O", 0.7084, 0.2196, 0.78], ["O", 0.8851, 0.1418, 0.8693], ["O", 0.5311, 0.9992, 0.9625], ["O", 0.9108, 0.6559, 0.8709], ["Si", 0.9808, 0.6472, 0.7937], ["Be", 0.0446, 0.6964, 0.7143], ["O", 0.5883, 0.9266, 0.8033], ["Si", 0.8096, 0.7678, 0.7615], ["Si", 0.5201, 0.9849, 0.6757], ["Be", 0.4766, 0.9096, 0.7338], ["O", 0.2809, 0.1923, 0.8719], ["Si", 0.9651, 0.3118, 0.9489], ["Be", 0.9032, 0.5966, 0.6596], ["O", 0.4354, 0.8614, 0.7003], ["O", 0.5204, 0.3807, 0.6818], ["O", 0.229, 0.9652, 0.7717], ["O", 0.5167, 0.5144, 0.9617], ["O", 0.9336, 0.3322, 0.6962], ["O", 0.6786, 0.0806, 0.9121], ["O", 0.4719, 0.1586, 0.7529], ["Be", 0.0093, 0.4964, 0.7554], ["O", 0.2708, 0.6082, 0.7307], ["O", 0.844, 0.0798, 0.7832], ["Si", 0.0647, 0.7854, 0.8776], ["O", 0.8497, 0.1316, 0.6365], ["O", 0.7085, 0.8449, 0.6388], ["O", 0.7944, 0.9238, 0.8326], ["Si", 0.2175, 0.9186, 0.8057], ["Si", 0.3109, 0.5012, 0.8478], ["Be", 0.2459, 0.7103, 0.7534], ["Be", 0.8992, 0.049, 0.7544], ["O", 0.2763, 0.6065, 0.6335], ["O", 0.9169, 0.9277, 0.7533], ["Si", 0.7955, 0.4969, 0.8796], ["O", 0.2478, 0.0494, 0.8252], ["O", 0.3324, 0.4763, 0.6783], ["Be", 0.8785, 0.3997, 0.8329], ["O", 0.0278, 0.0106, 0.96], ["Si", 0.7276, 0.9206, 0.8029], ["O", 0.4137, 0.5135, 0.8744], ["Be", 0.2238, 0.9096, 0.9243], ["O", 0.0088, 0.5637, 0.6372], ["O", 0.0584, 0.1311, 0.8399], ["O", 0.9536, 0.4541, 0.9593], ["O", 0.2285, 0.8174, 0.6349], ["O", 0.7142, 0.308, 0.7256], ["O", 0.4356, 0.3501, 0.9138], ["Si", 0.85, 0.4081, 0.707], ["O", 0.8509, 0.6287, 0.9616], ["O", 0.8871, 0.1204, 0.726], ["O", 0.8123, 0.4764, 0.914], ["O", 0.3215, 0.1547, 0.6377], ["O", 0.3701, 0.7202, 0.9604], ["O", 0.8185, 0.3882, 0.8619], ["Be", 0.7181, 0.0014, 0.6501], ["O", 0.3079, 0.2386, 0.782], ["O", 0.6215, 0.0476, 0.7351], ["O", 0.5464, 0.9616, 0.6408], ["O", 0.4824, 0.146, 0.8931], ["Be", 0.0211, 0.2636, 0.8468], ["O", 0.1533, 0.3322, 0.724], ["O", 0.149, 0.4016, 0.8541], ["O", 0.041, 0.0479, 0.6347], ["Si", 0.4827, 0.4986, 0.6899], ["O", 0.6062, 0.3036, 0.6388], ["Si", 0.6263, 0.1897, 0.7499], ["O", 0.965, 0.3496, 0.7643], ["Be", 0.1821, 0.106, 0.9476], ["O", 0.8676, 0.8543, 0.6811], ["Be", 0.9008, 0.0349, 0.8501], ["Be", 0.1622, 0.8812, 0.7426], ["Be", 0.6477, 0.3892, 0.6668], ["Be", 0.4934, 0.0102, 0.8926], ["O", 0.1874, 0.7694, 0.8612], ["Be", 0.428, 0.3679, 0.9474], ["Si", 0.3669, 0.1846, 0.8992], ["O", 0.8038, 0.6568, 0.6412], ["Si", 0.3041, 0.4749, 0.6449], ["Si", 0.8404, 0.1227, 0.9024], ["O", 0.7107, 0.7897, 0.7847], ["O", 0.1656, 0.3368, 0.6336], ["O", 0.7063, 0.6669, 0.7369], ["O", 0.6386, 0.4759, 0.8751], ["O", 0.1525, 0.9938, 0.679], ["O", 0.7274, 0.8136, 0.9602], ["O", 0.4413, 0.4961, 0.7244], ["Be", 0.6701, 0.0935, 0.9444], ["O", 0.8717, 0.0113, 0.9176], ["O", 0.8869, 0.685, 0.7735], ["Si", 0.3792, 0.4022, 0.7892], ["O", 0.3335, 0.8679, 0.814], ["Si", 0.8629, 0.2412, 0.788], ["O", 0.6803, 0.3485, 0.9616], ["O", 0.7996, 0.4598, 0.6786], ["O", 0.0375, 0.1785, 0.679], ["O", 0.2919, 0.4618, 0.7706], ["O", 0.6852, 0.0229, 0.6829], ["O", 0.2483, 0.0716, 0.9219], ["Si", 0.5304, 0.5045, 0.8928], ["Be", 0.2805, 0.7209, 0.7063], ["O", 0.3419, 0.6616, 0.8415], ["O", 0.069, 0.9288, 0.8663], ["Si", 0.1728, 0.6657, 0.6489], ["Si", 0.2835, 0.4717, 0.7369], ["O", 0.2446, 0.8743, 0.9608], ["O", 1.0, 0.7132, 0.6808], ["O", 0.8974, 0.5059, 0.8102], ["O", 0.6092, 0.6487, 0.6793], ["Si", 0.011, 0.2456, 0.7059], ["Be", 0.5738, 0.5489, 0.7487], ["Si", 0.1638, 0.0779, 0.8506], ["O", 0.1002, 0.6333, 0.7732], ["Be", 0.1733, 0.0714, 0.6519], ["O", 0.2025, 0.7798, 0.7274], ["O", 0.8178, 0.1769, 0.9629], ["O", 0.6116, 0.6319, 0.9141], ["Be", 0.3446, 0.1399, 0.7689], ["O", 0.912, 0.2811, 0.8209], ["O", 0.4781, 0.1015, 0.6765], ["O", 0.3988, 0.8329, 0.7608]]}, "structure_after_r2scan": {"lattice_angstrom": [[9.567, 5.524, 0.0], [-9.567, 5.524, 0.0], [0.0, 0.0, 46.877]], "sites_fractional": [["Ga", 0.9965, 0.5021, 0.5986], ["Ga", 0.1731, 0.833, 0.5985], ["Ga", 0.0027, 0.0021, 0.5976], ["Ga", 0.1641, 0.3299, 0.5948], ["Ga", 0.3288, 0.6609, 0.5943], ["Ga", 0.3313, 0.1672, 0.5991], ["Ga", 0.4944, 0.4973, 0.5953], ["Ga", 0.6693, 0.8298, 0.599], ["Ga", 0.5002, 0.9923, 0.6028], ["Ga", 0.6561, 0.3264, 0.6011], ["Ga", 0.8296, 0.664, 0.6001], ["Ga", 0.8332, 0.1619, 0.5991], ["N", 0.1628, 0.6635, 0.5831], ["N", 0.3395, 0.0013, 0.5861], ["N", 0.1683, 0.1658, 0.5828], ["N", 0.3285, 0.4972, 0.5813], ["N", 0.5007, 0.8296, 0.586], ["N", 0.497, 0.3312, 0.5844], ["N", 0.6672, 0.6649, 0.5848], ["N", 0.8325, 0.9954, 0.584], ["N", 0.6638, 0.1621, 0.5872], ["N", 0.8256, 0.4952, 0.5868], ["N", 0.0008, 0.8297, 0.5868], ["N", 0.9948, 0.3336, 0.5854], ["Ga", 0.1655, 0.6662, 0.5423], ["Ga", 0.3353, 0.0007, 0.5441], ["Ga", 0.1676, 0.1664, 0.5423], ["Ga", 0.3328, 0.4995, 0.5412], ["Ga", 0.5011, 0.8343, 0.5436], ["Ga", 0.4995, 0.3323, 0.5432], ["Ga", 0.6675, 0.6673, 0.5431], ["Ga", 0.8334, 0.9996, 0.543], ["Ga", 0.6658, 0.1658, 0.5446], ["Ga", 0.8314, 0.499, 0.5441], ["Ga", 0.0002, 0.8327, 0.544], ["Ga", 0.9986, 0.3335, 0.5433], ["N", 0.0, 0.5, 0.5295], ["N", 0.1667, 0.8333, 0.5295], ["N", 0.0, 0.0, 0.5295], ["N", 0.1667, 0.3333, 0.5295], ["N", 0.3333, 0.6667, 0.5295], ["N", 0.3333, 0.1667, 0.5295], ["N", 0.5, 0.5, 0.5295], ["N", 0.6667, 0.8333, 0.5295], ["N", 0.5, 0.0, 0.5295], ["N", 0.6667, 0.3333, 0.5295], ["N", 0.8333, 0.6667, 0.5295], ["N", 0.8333, 0.1667, 0.5295], ["Ga", 0.0, 0.5, 0.4877], ["Ga", 0.1667, 0.8333, 0.4877], ["Ga", 0.0, 0.0, 0.4877], ["Ga", 0.1667, 0.3333, 0.4877], ["Ga", 0.3333, 0.6667, 0.4877], ["Ga", 0.3333, 0.1667, 0.4877], ["Ga", 0.5, 0.5, 0.4877], ["Ga", 0.6667, 0.8333, 0.4877], ["Ga", 0.5, 0.0, 0.4877], ["Ga", 0.6667, 0.3333, 0.4877], ["Ga", 0.8333, 0.6667, 0.4877], ["Ga", 0.8333, 0.1667, 0.4877], ["N", 0.1667, 0.6667, 0.4741], ["N", 0.3333, 1.0, 0.4741], ["N", 0.1667, 0.1667, 0.4741], ["N", 0.3333, 0.5, 0.4741], ["N", 0.5, 0.8333, 0.4741], ["N", 0.5, 0.3333, 0.4741], ["N", 0.6667, 0.6667, 0.4741], ["N", 0.8333, 1.0, 0.4741], ["N", 0.6667, 0.1667, 0.4741], ["N", 0.8333, 0.5, 0.4741], ["N", 0.0, 0.8333, 0.4741], ["N", 1.0, 0.3333, 0.4741], ["Ga", 0.1667, 0.6667, 0.4323], ["Ga", 0.3333, 1.0, 0.4323], ["Ga", 0.1667, 0.1667, 0.4323], ["Ga", 0.3333, 0.5, 0.4323], ["Ga", 0.5, 0.8333, 0.4323], ["Ga", 0.5, 0.3333, 0.4323], ["Ga", 0.6667, 0.6667, 0.4323], ["Ga", 0.8333, 1.0, 0.4323], ["Ga", 0.6667, 0.1667, 0.4323], ["Ga", 0.8333, 0.5, 0.4323], ["Ga", 0.0, 0.8333, 0.4323], ["Ga", 1.0, 0.3333, 0.4323], ["N", 0.0, 0.5, 0.4187], ["N", 0.1667, 0.8333, 0.4187], ["N", 0.0, 0.0, 0.4187], ["N", 0.1667, 0.3333, 0.4187], ["N", 0.3333, 0.6667, 0.4187], ["N", 0.3333, 0.1667, 0.4187], ["N", 0.5, 0.5, 0.4187], ["N", 0.6667, 0.8333, 0.4187], ["N", 0.5, 0.0, 0.4187], ["N", 0.6667, 0.3333, 0.4187], ["N", 0.8333, 0.6667, 0.4187], ["N", 0.8333, 0.1667, 0.4187], ["Ga", 0.0, 0.5, 0.3769], ["Ga", 0.1667, 0.8333, 0.3769], ["Ga", 0.0, 0.0, 0.3769], ["Ga", 0.1667, 0.3333, 0.3769], ["Ga", 0.3333, 0.6667, 0.3769], ["Ga", 0.3333, 0.1667, 0.3769], ["Ga", 0.5, 0.5, 0.3769], ["Ga", 0.6667, 0.8333, 0.3769], ["Ga", 0.5, 0.0, 0.3769], ["Ga", 0.6667, 0.3333, 0.3769], ["Ga", 0.8333, 0.6667, 0.3769], ["Ga", 0.8333, 0.1667, 0.3769], ["N", 0.1667, 0.6667, 0.3633], ["N", 0.3333, 1.0, 0.3633], ["N", 0.1667, 0.1667, 0.3633], ["N", 0.3333, 0.5, 0.3633], ["N", 0.5, 0.8333, 0.3633], ["N", 0.5, 0.3333, 0.3633], ["N", 0.6667, 0.6667, 0.3633], ["N", 0.8333, 1.0, 0.3633], ["N", 0.6667, 0.1667, 0.3633], ["N", 0.8333, 0.5, 0.3633], ["N", 0.0, 0.8333, 0.3633], ["N", 1.0, 0.3333, 0.3633], ["H", 0.3333, 1.0, 0.3415], ["H", 0.1667, 0.1667, 0.3415], ["H", 0.3333, 0.5, 0.3415], ["H", 0.5, 0.8333, 0.3415], ["H", 0.6667, 0.6667, 0.3415], ["H", 0.6667, 0.1667, 0.3415], ["H", 0.8333, 0.5, 0.3415], ["H", 0.0, 0.8333, 0.3415], ["H", 1.0, 0.3333, 0.3415], ["Ga", 0.9982, 0.5003, 0.0012], ["Ga", 0.174, 0.8406, 0.9985], ["Ga", 0.0053, 0.004, 0.9994], ["Ga", 0.1624, 0.3337, 0.9991], ["Ga", 0.3395, 0.6728, 0.9983], ["Ga", 0.3348, 0.1792, 0.0006], ["Ga", 0.5036, 0.505, 0.0007], ["Ga", 0.6765, 0.8334, 0.998], ["Ga", 0.5065, 0.0049, 0.0026], ["Ga", 0.668, 0.3372, 0.0008], ["Ga", 0.8362, 0.6659, 0.9994], ["Ga", 0.8315, 0.1677, 0.0029], ["N", 0.1686, 0.6693, 0.012], ["N", 0.3384, 0.0096, 0.0134], ["N", 0.165, 0.1707, 0.0146], ["N", 0.3318, 0.5023, 0.0122], ["N", 0.5087, 0.836, 0.0135], ["N", 0.5032, 0.3384, 0.0143], ["N", 0.6719, 0.6686, 0.0141], ["N", 0.8369, 0.0021, 0.0131], ["N", 0.6678, 0.1714, 0.0151], ["N", 0.8355, 0.5012, 0.015], ["N", 0.0046, 0.8353, 0.0123], ["N", 0.9982, 0.3357, 0.0149], ["Ga", 0.1671, 0.6672, 0.0546], ["Ga", 0.3336, 0.0016, 0.0552], ["Ga", 0.166, 0.1672, 0.0555], ["Ga", 0.3326, 0.5002, 0.0545], ["Ga", 0.5017, 0.8329, 0.055], ["Ga", 0.5004, 0.3339, 0.0556], ["Ga", 0.6677, 0.6671, 0.0553], ["Ga", 0.8335, 0.9992, 0.0551], ["Ga", 0.6667, 0.1678, 0.0562], ["Ga", 0.8336, 0.5003, 0.0558], ["Ga", 0.0006, 0.8333, 0.0545], ["Ga", 0.0003, 0.334, 0.0559], ["N", 0.0, 0.5, 0.0691], ["N", 0.1667, 0.8333, 0.0691], ["N", 0.0, 0.0, 0.0691], ["N", 0.1667, 0.3333, 0.0691], ["N", 0.3333, 0.6667, 0.0691], ["N", 0.3333, 0.1667, 0.0691], ["N", 0.5, 0.5, 0.0691], ["N", 0.6667, 0.8333, 0.0691], ["N", 0.5, 0.0, 0.0691], ["N", 0.6667, 0.3333, 0.0691], ["N", 0.8333, 0.6667, 0.0691], ["N", 0.8333, 0.1667, 0.0691], ["Ga", 0.0, 0.5, 0.1108], ["Ga", 0.1667, 0.8333, 0.1108], ["Ga", 0.0, 0.0, 0.1108], ["Ga", 0.1667, 0.3333, 0.1108], ["Ga", 0.3333, 0.6667, 0.1108], ["Ga", 0.3333, 0.1667, 0.1108], ["Ga", 0.5, 0.5, 0.1108], ["Ga", 0.6667, 0.8333, 0.1108], ["Ga", 0.5, 0.0, 0.1108], ["Ga", 0.6667, 0.3333, 0.1108], ["Ga", 0.8333, 0.6667, 0.1108], ["Ga", 0.8333, 0.1667, 0.1108], ["N", 0.1667, 0.6667, 0.1245], ["N", 0.3333, 1.0, 0.1245], ["N", 0.1667, 0.1667, 0.1245], ["N", 0.3333, 0.5, 0.1245], ["N", 0.5, 0.8333, 0.1245], ["N", 0.5, 0.3333, 0.1245], ["N", 0.6667, 0.6667, 0.1245], ["N", 0.8333, 1.0, 0.1245], ["N", 0.6667, 0.1667, 0.1245], ["N", 0.8333, 0.5, 0.1245], ["N", 0.0, 0.8333, 0.1245], ["N", 1.0, 0.3333, 0.1245], ["Ga", 0.1667, 0.6667, 0.1662], ["Ga", 0.3333, 1.0, 0.1662], ["Ga", 0.1667, 0.1667, 0.1662], ["Ga", 0.3333, 0.5, 0.1662], ["Ga", 0.5, 0.8333, 0.1662], ["Ga", 0.5, 0.3333, 0.1662], ["Ga", 0.6667, 0.6667, 0.1662], ["Ga", 0.8333, 1.0, 0.1662], ["Ga", 0.6667, 0.1667, 0.1662], ["Ga", 0.8333, 0.5, 0.1662], ["Ga", 0.0, 0.8333, 0.1662], ["Ga", 1.0, 0.3333, 0.1662], ["N", 0.0, 0.5, 0.1799], ["N", 0.1667, 0.8333, 0.1799], ["N", 0.0, 0.0, 0.1799], ["N", 0.1667, 0.3333, 0.1799], ["N", 0.3333, 0.6667, 0.1799], ["N", 0.3333, 0.1667, 0.1799], ["N", 0.5, 0.5, 0.1799], ["N", 0.6667, 0.8333, 0.1799], ["N", 0.5, 0.0, 0.1799], ["N", 0.6667, 0.3333, 0.1799], ["N", 0.8333, 0.6667, 0.1799], ["N", 0.8333, 0.1667, 0.1799], ["Ga", 0.0, 0.5, 0.2216], ["Ga", 0.1667, 0.8333, 0.2216], ["Ga", 0.0, 0.0, 0.2216], ["Ga", 0.1667, 0.3333, 0.2216], ["Ga", 0.3333, 0.6667, 0.2216], ["Ga", 0.3333, 0.1667, 0.2216], ["Ga", 0.5, 0.5, 0.2216], ["Ga", 0.6667, 0.8333, 0.2216], ["Ga", 0.5, 0.0, 0.2216], ["Ga", 0.6667, 0.3333, 0.2216], ["Ga", 0.8333, 0.6667, 0.2216], ["Ga", 0.8333, 0.1667, 0.2216], ["N", 0.1667, 0.6667, 0.2353], ["N", 0.3333, 1.0, 0.2353], ["N", 0.1667, 0.1667, 0.2353], ["N", 0.3333, 0.5, 0.2353], ["N", 0.5, 0.8333, 0.2353], ["N", 0.5, 0.3333, 0.2353], ["N", 0.6667, 0.6667, 0.2353], ["N", 0.8333, 1.0, 0.2353], ["N", 0.6667, 0.1667, 0.2353], ["N", 0.8333, 0.5, 0.2353], ["N", 0.0, 0.8333, 0.2353], ["N", 1.0, 0.3333, 0.2353], ["H", 0.3333, 1.0, 0.257], ["H", 0.1667, 0.1667, 0.257], ["H", 0.3333, 0.5, 0.257], ["H", 0.5, 0.8333, 0.257], ["H", 0.6667, 0.6667, 0.257], ["H", 0.6667, 0.1667, 0.257], ["H", 0.8333, 0.5, 0.257], ["H", 0.0, 0.8333, 0.257], ["H", 1.0, 0.3333, 0.257], ["O", 0.312, 0.2369, 0.9641], ["Be", 0.7374, 0.0657, 0.7145], ["Si", 0.3353, 0.8084, 0.8492], ["Si", 0.017, 0.8688, 0.6909], ["O", 0.3694, 0.908, 0.9171], ["O", 0.5353, 0.4892, 0.7777], ["O", 0.0885, 0.8037, 0.9114], ["Be", 0.4488, 0.8796, 0.7924], ["Be", 0.4567, 0.2027, 0.6565], ["O", 0.9611, 0.5431, 0.7268], ["O", 0.0308, 0.8397, 0.7243], ["O", 0.3612, 0.4476, 0.8218], ["O", 0.4601, 0.5204, 0.6319], ["O", 0.195, 0.6457, 0.6812], ["Be", 0.6239, 0.6629, 0.9452], ["Si", 0.3781, 0.867, 0.9492], ["Be", 0.9828, 0.1374, 0.6495], ["O", 0.1024, 0.3297, 0.962], ["O", 0.9393, 0.2861, 0.9155], ["Be", 0.8713, 0.9397, 0.9438], ["Si", 0.8136, 0.483, 0.9475], ["O", 0.4648, 0.9252, 0.8657], ["Si", 0.7451, 0.7481, 0.6607], ["O", 0.0662, 0.792, 0.8127], ["O", 0.7125, 0.2273, 0.7805], ["O", 0.8814, 0.1448, 0.8693], ["O", 0.5286, 0.0017, 0.9624], ["O", 0.9075, 0.6609, 0.8712], ["Si", 0.98, 0.6516, 0.7939], ["Be", 0.0465, 0.7003, 0.7149], ["O", 0.5896, 0.9346, 0.8038], ["Si", 0.8098, 0.7735, 0.762], ["Si", 0.5192, 0.9897, 0.6765], ["Be", 0.4774, 0.9138, 0.7348], ["O", 0.2776, 0.1972, 0.8719], ["Si", 0.9618, 0.3134, 0.9487], ["Be", 0.9049, 0.5999, 0.6602], ["O", 0.4355, 0.8665, 0.7011], ["O", 0.5163, 0.377, 0.6814], ["O", 0.2297, 0.9695, 0.772], ["O", 0.5153, 0.5174, 0.9618], ["O", 0.933, 0.3346, 0.6963], ["O", 0.6744, 0.0843, 0.9121], ["O", 0.4737, 0.1611, 0.7539], ["Be", 0.0114, 0.5001, 0.756], ["O", 0.2725, 0.6116, 0.7311], ["O", 0.8456, 0.0847, 0.7838], ["Si", 0.0611, 0.7908, 0.8779], ["O", 0.8436, 0.1264, 0.6369], ["O", 0.7042, 0.8424, 0.6394], ["O", 0.7935, 0.9266, 0.8331], ["Si", 0.216, 0.9228, 0.806], ["Si", 0.3087, 0.5066, 0.848], ["Be", 0.2473, 0.7147, 0.754], ["Be", 0.9006, 0.0539, 0.7551], ["O", 0.2801, 0.6128, 0.6339], ["O", 0.9192, 0.9331, 0.754], ["Si", 0.7931, 0.5011, 0.8794], ["O", 0.2452, 0.0528, 0.8256], ["O", 0.3369, 0.4827, 0.6784], ["Be", 0.8764, 0.4032, 0.8329], ["O", 0.0258, 0.0135, 0.96], ["Si", 0.7277, 0.9262, 0.8034], ["O", 0.4117, 0.5194, 0.8746], ["Be", 0.2219, 0.9161, 0.9238], ["O", 0.0098, 0.5646, 0.6376], ["O", 0.0564, 0.1368, 0.8399], ["O", 0.9501, 0.4551, 0.9594], ["O", 0.2263, 0.8197, 0.6352], ["O", 0.7148, 0.311, 0.7261], ["O", 0.4333, 0.3549, 0.9137], ["Si", 0.8509, 0.4114, 0.7076], ["O", 0.8458, 0.6286, 0.9617], ["O", 0.8874, 0.1234, 0.7263], ["O", 0.8086, 0.4791, 0.914], ["O", 0.3215, 0.1593, 0.6382], ["O", 0.3658, 0.7236, 0.9603], ["O", 0.8176, 0.3928, 0.862], ["Be", 0.711, 0.9985, 0.6506], ["O", 0.3094, 0.2421, 0.7829], ["O", 0.623, 0.0511, 0.736], ["O", 0.5434, 0.9636, 0.6415], ["O", 0.4801, 0.1518, 0.8931], ["Be", 0.0209, 0.2699, 0.8467], ["O", 0.155, 0.3358, 0.7232], ["O", 0.1476, 0.4068, 0.8549], ["O", 0.0387, 0.0468, 0.6349], ["Si", 0.4832, 0.498, 0.6904], ["O", 0.6081, 0.3089, 0.639], ["Si", 0.6283, 0.1935, 0.7507], ["O", 0.9689, 0.3534, 0.7646], ["Be", 0.1797, 0.1104, 0.9475], ["O", 0.8692, 0.8563, 0.6811], ["Be", 0.8993, 0.0406, 0.8501], ["Be", 0.1629, 0.885, 0.7432], ["Be", 0.6497, 0.3922, 0.6672], ["Be", 0.4903, 0.0159, 0.8924], ["O", 0.185, 0.7757, 0.8618], ["Be", 0.4253, 0.3717, 0.9472], ["Si", 0.3645, 0.1904, 0.8989], ["O", 0.8055, 0.6588, 0.6413], ["Si", 0.3105, 0.4828, 0.645], ["Si", 0.8356, 0.1257, 0.9022], ["O", 0.7106, 0.7953, 0.7851], ["O", 0.1756, 0.344, 0.6337], ["O", 0.7049, 0.6738, 0.7375], ["O", 0.6358, 0.4792, 0.8751], ["O", 0.1535, 0.0003, 0.6797], ["O", 0.7261, 0.8158, 0.9603], ["O", 0.4414, 0.4966, 0.7248], ["Be", 0.6673, 0.0959, 0.9444], ["O", 0.8683, 0.0166, 0.9181], ["O", 0.886, 0.6887, 0.7735], ["Si", 0.3786, 0.4058, 0.7896], ["O", 0.3323, 0.8731, 0.8145], ["Si", 0.8659, 0.2464, 0.7883], ["O", 0.6774, 0.3492, 0.9617], ["O", 0.8005, 0.4646, 0.6793], ["O", 0.0349, 0.1791, 0.6791], ["O", 0.2886, 0.4609, 0.7706], ["O", 0.6836, 0.0253, 0.6835], ["O", 0.2464, 0.0772, 0.9218], ["Si", 0.5288, 0.5098, 0.8926], ["Be", 0.2819, 0.7245, 0.7069], ["O", 0.3383, 0.6665, 0.8417], ["O", 0.0651, 0.934, 0.8665], ["Si", 0.1737, 0.6689, 0.6494], ["Si", 0.2836, 0.4739, 0.737], ["O", 0.2423, 0.8791, 0.9612], ["O", 0.0041, 0.7179, 0.6809], ["O", 0.8969, 0.5104, 0.8104], ["O", 0.6135, 0.6465, 0.6802], ["Si", 0.0103, 0.2477, 0.706], ["Be", 0.5735, 0.5554, 0.7494], ["Si", 0.1605, 0.0823, 0.8506], ["O", 0.1006, 0.638, 0.7736], ["Be", 0.1731, 0.0766, 0.6524], ["O", 0.2042, 0.7839, 0.7279], ["O", 0.8149, 0.1785, 0.9629], ["O", 0.6094, 0.6359, 0.9142], ["Be", 0.3464, 0.1439, 0.7695], ["O", 0.913, 0.2865, 0.8213], ["O", 0.4796, 0.108, 0.6774], ["O", 0.3998, 0.8363, 0.7616]]}, "definitions": "The barrier for holes is the channel's valence edge less the insulator's, and that for electrons is the insulator's conduction edge less the channel's. By our own rule, the glass's valence edge passes over one filled level for every 20 anions, which in oxides usually puts it 0.2 to 0.7 eV under the highest, and with nitrogen can put it further. Its conduction edge passes over up to as many empty levels that are spread over fewer than ten atoms.", "run_times": ["r²SCAN and HSE06 on the channel's crystal (4 atoms): 11 s on 16 vCPUs (Intel Xeon).", "melt, quench and vibrations of the glass with PET-MAD, 6 runs (130 atoms): 3,384 to 3,526 s each on 4 vCPUs (AMD EPYC).", "r²SCAN relaxation of the glass in the DFT code, 6 runs (130 atoms): 120 to 765 s each on 16 vCPUs (AMD EPYC, Intel Xeon).", "levels of the glass in the DFT code, once with HSE06 and twice with dielectric-dependent PBE0, 6 runs (130 atoms): 273 to 659 s each on 16 vCPUs (AMD EPYC, Intel Xeon).", "melt and quench of the insulator on the channel with PET-MAD, 10 runs (312 atoms): 750 to 2,808 s each on 16 vCPUs (AMD EPYC, Intel Xeon).", "r²SCAN relaxation of the stack in the DFT code, 10 runs (402 atoms): 304 to 641 s each on 16 vCPUs (AMD EPYC, Intel Xeon)."]}